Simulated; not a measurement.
{"formula": "GaAs", "space_group": "F-43m", "property": "point defect", "of": {"defect": "interstitial Ti"}, "method": {"name": "r²SCAN supercell at one k-point, searched from several starting structures in PBEsol, corrected for its size, and set against HSE06's band edges, with the energies of the states that are stable or nearly so from a larger supercell of 128 atoms", "program": "VASP 6.6.1, with our DFT code for the band edges and the permittivity, and pydefect 0.10.1 for the correction", "known_error": "Twenty-nine levels of Ti to Cu, nearly all in tetrahedral semiconductors, were 0.2 eV from measured ones on average, but both in gaps of over 3.5 eV were 0.8 too high; formation energies were 0.5 eV off for Schottky and Frenkel pairs, nearly all in halides, and a like calculation of neutral oxygen vacancies was 0.8 eV off; those tests had no larger supercell."}, "notes": ["Where Ti has a partly filled d or f shell, its levels are less sure, since r²SCAN misplaces such a shell."], "caution": "Some of these results are doubtful; see the notes after them.", "structure": {"cell": {"a": 5.666}, "sites": [["Ga", "4a", 0, 0, 0], ["As", "4c", 0.25, 0.25, 0.25]], "relaxed_in": "r²SCAN", "starting_structure": "a measured one from the Crystallography Open Database"}, "values": {"host_band_gap_eV": 1.35, "stable_charges": [2, 1, 0], "further_charges_may_be_stable": true, "transition_levels": [{"charges": "+2/+1", "above_valence_band_eV": 0.44, "below_conduction_band_eV": 0.91}, {"charges": "+1/0", "above_valence_band_eV": null, "below_conduction_band_eV": null}], "formation_energy_with_fermi_level_at_valence_band_top_eV": {"+4": 2.21, "+3": 1.78, "+2": 1.7, "+1": 2.14, "0": null}, "formation_energy_with_fermi_level_in_mid_gap_eV": 2.81, "growth_for_these_energies": {"favours_the_defect": "most", "chemical_potentials_from_elements_at_0_K_eV": {"Ti": -1.31}, "in_equilibrium_with": ["solid TiAs from the Materials Project", "solid TiGa₃ from the Materials Project"]}, "unpaired_electrons": {"+2": 2, "+1": 3}, "capture_of_a_carrier": {"charge_before": 2, "captures": "electron", "zero_phonon_line_eV": 0.91, "relaxation_energy_eV": 0.11, "mean_phonon_energy_meV": 25, "huang_rhys_factor": 4.3, "classical_barrier_to_nonradiative_capture_eV": 1.48, "emission_peak_if_radiative_eV": 0.8, "emission_width_at_300_K_eV": 0.18}}, "ground_state": {"method": "r²SCAN", "program": "our DFT code", "energy_above_hull_meV_per_atom": 0, "magnetic_order": "none"}, "notes_on_the_results": {"notes": ["Charges from +4 to −4 were calculated, in a supercell of 54 atoms whose images lie 12.0 Å apart. There, at one mean-value k-point, away from Γ, VASP relaxed 34 defect structures with PBEsol, and then, with r²SCAN, the best at each charge that the defect held. A relaxation stops, often at its first step in the second functional, once it is predicted to gain under 4 meV more in the first or 8 meV in the second, and that gain is counted. One that runs out of steps may have up to 50 meV left. The size correction (after Kumagai and Oba) uses a static permittivity of 13.6.", "Aligned by the mean electrostatic potential, HSE06's valence-band top lies 0.16 eV below r²SCAN's, and its conduction-band bottom 0.25 eV above r²SCAN's, whose gap is 0.94 eV with the supercell's settings. Unless it is said below, a deep level stays put while those edges move, so its depth changes by that edge's shift.", "With r²SCAN, VASP also relaxed the states that are stable or nearly so in a larger supercell, of 128 atoms whose images lie 16.0 Å apart, and corrected them likewise. That changed their energies by −0.02 eV at +3, −0.03 eV at +2 and −0.05 eV at +1. The results include those changes, while the structures, the relaxation that follows a capture and any other state's energy are the first cell's. Counting from the valence-band top, the first cell alone gave (+2/+1) at 0.46 eV; (+1/0) not settled.", "The level (+1/0) isn't given: a further electron may well be held like the one before it, but this method can't show how deeply. It isn't known whether the defect can turn negative.", "At a charge of +2, with two unpaired electrons and 86% of the atoms' spin on one Ti, it has 4 Ga at 2.63 to 2.66 Å and 6 As at 2.76 to 2.90 Å. At a charge of +1, with three unpaired electrons and 80% of the atoms' spin on one Ti, it has 4 Ga at 2.60 to 2.62 Å and 6 As at 2.85 to 2.88 Å.", "At a charge of +4 it or the atoms near it can rearrange, but the best such structure that was found misses being stable by 0.51 eV where it comes nearest: it has 4 As at 2.47 Å and 6 Ga at 2.99 Å.", "From its element at 0 K, whatever else that would form, it costs 1.31 eV less.", "At a charge of +2 the defect can capture an electron from the conduction-band bottom, which frees 0.91 eV. The atoms then move, by 1.6 amu^½ Å in mass-weighted distance, and give 0.11 eV to phonons, so the emission peaks at 0.80 eV. By the forces that set off that motion, the phonons' mean energy is 25 meV, and so the Huang–Rhys factor is 4.3. That makes the band 0.12 eV wide at half its height in the cold, and 0.18 eV at 300 K. The two states' parabolas cross 1.5 eV up, which is the classical barrier to capture without light. Any error in HSE06's gap passes into these energies. Stiff modes rule the phonons' mean energy, so the Huang–Rhys factor is a lower bound. This isn't the light of a transition within Ti's own d or f shells, which wasn't calculated. In our tests in GaN, this method's emission peaks were 0.15 to 0.9 eV too low.", "These further numbers aren't settled. By r²SCAN's own states, at +4, +3, +2, +1, 0, −1, −2, −3 and −4, (+1/0) lies 0.41 eV inside the conduction band.", "These numbers aren't settled, and are only for information. With the Fermi level at the valence-band top, the formation energy came out at 3.48 eV or less at a charge of 0. A bound isn't a run's energy, but that of the next charge with a weakly bound carrier added.", "With the Fermi level at the valence-band top, the formation energy is 5.88 eV at a charge of −1, 8.20 eV at −2, 10.46 eV at −3 and 12.91 eV at −4. By these runs those charges are never stable, and in a larger cell the defect may not keep them.", "The size correction reaches 2.5 eV in the first supercell, so the energy at a charge of +4 and +3 is less sure. Each charge's spin was chosen at a k-point that splits degenerate levels, and in PBEsol unless another came close there, so a higher one may be the true one. Only its likeliest places were calculated, so a lower one may have been missed. Only the nearest neighbours are listed, so longer bonds may be left out.", "The functionals r²SCAN, HSE06 and DD-RSH-CAM agree that this defect can turn positive (a donor level), and that it is stable at a charge of +2, +1 and 0. A level counts here however deep it is, and needn't dope the crystal. Further charges may be stable in each. The one level that can be compared is (+2/+1): r²SCAN, HSE06 and DD-RSH-CAM put it 33%, 47% and 58% of the way up their gaps, and differ by 25% of the gap. Levels that aren't settled in r²SCAN, HSE06 or DD-RSH-CAM are left out of this comparison, and the functionals may differ more on those. These results aren't independent: each hybrid starts from r²SCAN's structures and spins and tries no other charge, and r²SCAN takes HSE06's band edges.", "Across a series of dopants between the atoms in this crystal, r²SCAN, HSE06 and DD-RSH-CAM mostly agree on the trend of the levels that all three give as values. Among 16 dopants, 66 pairs of those levels have the same charges and lie at least 5% of the gap apart in some functional, and all three put 65 of these pairs in the same order. That leaves out any level that one of them doesn't settle, on which they may agree less. On whether a dopant can turn positive, negative, both or neither anywhere in the gap, they agree for 18 of the 18 whose stable charges all three give.", "The remaining notes are on the crystal's structure and ground state.", "At its size, the gap in r²SCAN is typically 20 to 40% too narrow, by our tests, and can be under half the real one."]}, "run_times": {"this_property": ["Our DFT code, r²SCAN single point (2 atoms, 6×6×6 k-mesh): 3 s on 4 vCPUs (AMD EPYC).", "Our DFT code, HSE06 single point with band energies (2 atoms, 7×7×7 k-mesh, bands at 1 k-point): 8 s on 16 vCPUs (AMD EPYC).", "Our DFT code, r²SCAN single point with band energies (2 atoms, 7×7×7 k-mesh, bands at 4 k-points): 4 s on 4 vCPUs (AMD EPYC).", "Our DFT code, r²SCAN DFPT Γ-point phonons, permittivity and Born charges with their ground state (2 atoms, 8×8×8 k-mesh, further k-points of its own for the field's response): 16 s on 4 vCPUs (Intel Xeon).", "pydefect, finite-size charge corrections, 45 runs: 1 to 4 s each on 4 vCPUs (AMD EPYC), summing to 94 s.", "Its runs, timed or not, include those on the perfect crystal, and any on an element, but not those behind its hull of competing phases."]}}